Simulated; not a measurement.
{"formula": "Sc5GeS5", "space_group": "C2/m", "property": "orbital make-up of the electronic states", "method": {"name": "r²SCAN, with Löwdin's projections of the states", "program": "our DFT code", "known_error": "In our tests on 61 crystals, our DFT code and VASP agreed within 0.05 eV on a centre and 1 point on a share nine times in ten, but another choice of orbitals often changes a share by 10 to 60% of itself, and typically moves a centre by 0.1 eV, or by 0.3 for an early metal's d and 0.7 for a metal's p."}, "notes": ["Our DFT code projects the states on free atoms' orbitals, made orthogonal by Löwdin's method, and our own script averages over energy, so counts and shares are approximate.", "A shell's centre is the mean energy of the middle 80% of its filled states, over all its element's atoms, and its marks are the means around their 10% and 90% points. Its count includes its share of the bonds, so a formally empty shell has one too.", "Energies are from the Fermi level, and states are counted down to −17 eV. A shell may have gaps between its marks, so its centre is a mean and needn't be a level. Weight in a distant band can pull a mark far out, and the centre too.", "Densities of states are of both spins, and are converged to about 5%, except beside narrow peaks and in dips. Those at the Fermi level are averaged over about 0.1 eV, so beside a steep edge they take in its tail.", "The rest of the states lies in shells that aren't named, such as most elements' outer s, or in no orbital, as between the atoms. Most metals' empty p shells aren't projected on, so their neighbours' counts and shares take in part of that weight.", "The d shell of Sc is wide enough to take in part of the neighbours' states, so its weight in the filled states and at the Fermi level can be too high."], "values": {"filled_shells": {"Sc 3d": {"electrons_per_atom": 1.8, "centre_eV": null, "lower_mark_eV": null, "upper_mark_eV": -0.9}, "Ge 4s": {"electrons_per_atom": 1.4, "centre_eV": -8.92, "lower_mark_eV": -9.1, "upper_mark_eV": -7.1}, "Ge 4p": {"electrons_per_atom": 3.4, "centre_eV": -2.21, "lower_mark_eV": -5.0, "upper_mark_eV": -1.4}, "S 3p": {"electrons_per_atom": 4.8, "centre_eV": -4.36, "lower_mark_eV": -5.7, "upper_mark_eV": -2.8}}, "states_at_the_fermi_level_per_eV_per_atom": 0.21, "mean_states_per_eV_per_atom_in_ranges_from_the_fermi_level": {"−1.5 to 0 eV": 0.13, "−0.3 to 0 eV": 0.18, "0 to 0.3 eV": 0.26, "0 to 1.5 eV": 0.55}, "shares_at_the_fermi_level_percent": {"Sc 3d": 84, "S 3p": 7, "Ge 4p": 4, "the rest": 5}, "states_at_the_fermi_level_per_eV_per_atom_of_its_element": {"Sc 3d": 0.38, "Ge 4s": 0.001, "Ge 4p": 0.083, "S 3p": 0.033}}, "structure": {"cell": {"a": 11.769, "b": 5.256, "c": 7.438, "beta": 108.38}, "sites": [["Sc", "2a", 0, 0, 0], ["Sc", "4i", 0.3346, 0, 0.6621], ["Sc", "4i", 0.3384, 0, 0.176], ["Ge", "2b", 0, 0.5, 0], ["S", "2d", 0, 0.5, 0.5], ["S", "4i", 0.17, 0, 0.3333], ["S", "4i", 0.1718, 0, 0.8406]], "relaxed_in": "r²SCAN", "starting_structure": "a calculated one from the Alexandria database"}, "ground_state": {"method": "r²SCAN", "program": "our DFT code", "energy_above_hull_meV_per_atom": 6, "magnetic_order": "none"}, "notes_on_the_results": {"notes": ["Part of Sc 3d lies far down, among the s bands, which pull its lower mark down to −9.2 eV, and can pull its centre too, which comes out at −3.60 eV, so neither is given as a value.", "Within 1.5 eV of the Fermi level the density of states, per eV and atom and averaged over about 0.1 eV, is highest (1.30) at the upper end of that range. Within 1.5 eV of the Fermi level it is lowest (0.014) at −0.80 eV."]}, "run_times": {"this_property": ["Our DFT code, r²SCAN single point with density of states (11 atoms, 320 k-points, 1,960-point k-mesh for the density of states): 35 s on 16 vCPUs (AMD EPYC)."]}}